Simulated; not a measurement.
{"formula": "Ta4FeGe3", "space_group": "I4/mcm", "property": "magnetic ground state among collinear orders", "method": {"name": "r²SCAN", "program": "dft", "known_error": "On metals of V to Ni other than oxides and halides in our tests, it told rightly whether a magnet has a net moment or is an antiferromagnet in 82 of 96, made strong magnets' net moments 14% too large on average, and gave moments to 13 of 22 that have no magnetic order. Its competing phases and elements may have used any of our builds. Put on one zero, their energies agreed within 0.13 meV per atom in nine of ten, but about one magnetic run in fifty ended in another state."}, "notes": ["The moments are spins alone, and a site's is that within a sphere whose radius is about 0.4 of its atom's shortest bond.", "The values with spin–orbit coupling rest on a further run, with no atom moved and the spins started along c. All the others leave it out.", "Moments that are too large can reverse the polarisation's sign, as they do in iron.", "r²SCAN puts the magnetic metals Cr, Fe and Co too low in energy beside many of their compounds, so one that has been made can seem unstable, most of all where that element is among its competing phases.", "In our tests r²SCAN made most magnetic metals' net moments too large, a few by over half. A weak moment can be several times too large, and even a large one may not be real."], "caution": "Some of these results are doubtful; see the notes after them.", "values": {"magnetic_order": "ferromagnetic", "kind_of_order_is_decided_in_this_method": false, "net_moment_μB_per_formula_unit": 2.81, "magnetisation_T": 0.26, "site_moments_μB": {"Fe": 2.84}, "spin_polarisation_at_fermi_level_percent": -17, "with_spin_orbit": {"sizes_of_spin_moments_μB": {"Fe": 2.84}, "net_spin_moment_μB_per_formula_unit": 2.83}, "without_it_on_the_same_k_points": {"sizes_of_spin_moments_μB": {"Fe": 2.84}, "net_spin_moment_μB_per_formula_unit": 2.81}, "list_of_orders": [{"order": "parallel spins", "energy_meV_per_magnetic_atom": 0}, {"order": "spins opposed in none of the Fe–Fe pairs at 2.48 Å and half at 7.12 Å", "energy_meV_per_magnetic_atom": 4.5}, {"order": "spins opposed in none of the Fe–Fe pairs at 2.48 Å and 1/4 at 7.12 Å", "energy_meV_per_magnetic_atom": 5.9}, {"order": "spins opposed in none of the Fe–Fe pairs at 2.48 Å and all at 7.12 Å", "energy_meV_per_magnetic_atom": 24}, {"order": "spins opposed in all of the Fe–Fe pairs at 2.48 Å and half at 7.12 Å", "energy_meV_per_magnetic_atom": 458}]}, "structure": {"cell": {"a": 10.07, "c": 4.959}, "sites": [["Ta", "16k", 0.0808, 0.2203, 0], ["Fe", "4b", 0, 0.5, 0.25], ["Ge", "4a", 0, 0, 0.25], ["Ge", "8h", 0.1572, 0.6572, 0]], "relaxed_in": "r²SCAN", "starting_structure": "a calculated one from the Alexandria database"}, "ground_state": {"method": "r²SCAN", "program": "dft", "energy_above_hull_meV_per_atom": 41}, "notes_on_the_results": {"notes": ["By their coarse meshes of k-points, the list's energies can be several meV off.", "The polarisation is averaged over about 0.1 eV, and is negative since it favours the minority spin.", "The magnetic order is undecided, since the lowest states are too close to rank with confidence. One of them has opposed spins and no net moment, and the values are for another.", "This is the lowest state found from nine collinear starts. The list's distances and energies, per Fe, are from rougher runs with fewer k-points, on the structure relaxed from parallel spins. With the two compared states relaxed and with the full k-points, the best other state of short period lies 5.4 meV per Fe higher. An order that turns over less often, as with two layers up and two down, or unevenly, as with one spin in four, lies closer to parallel spins, at +3.4 meV per Fe with the full k-points, but isn't counted as the best other state. The list leaves out further states, from +161 up."]}}